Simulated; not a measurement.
{"formula": "AlCrO3", "space_group": "R-3", "property": "band gap and magnetic moments under pressure", "method": {"name": "r²SCAN+U (U = 1 eV on Cr), from cells of slightly less and more volume with the shape and atoms relaxed, at 0 K", "program": "dft", "known_error": "In our tests of r²SCAN on nine mostly stiff crystals without moments, the gap's dE/d ln V was on average 1.0 eV from the measured one and its dE/dP 7 meV per GPa, though a soft crystal's error per GPa can be many times that, and those tests say nothing of a magnet's slopes."}, "notes": ["The remaining notes are on the crystal's structure and ground state.", "In our tests on oxides, the gap in r²SCAN with a U missed measured ones by 0.5 eV on average, and was about as often too wide as too narrow.", "r²SCAN+U can choose the wrong magnetic order, or give one to a crystal that really has none."], "values": {"gap_slope_with_pressure_meV_per_GPa": 10.0, "gap_slope_with_log_volume_eV": -2.45, "least_direct_gap_slope_with_log_volume_eV": -2.55, "log_moment_slope_with_log_volume": 0.24, "hydrostatic_bulk_modulus_GPa": 245}, "structure": {"cell": {"a": 4.856, "c": 13.397}, "sites": [["Cr", "6c", 0, 0, 0.1521], ["Al", "6c", 0, 0, 0.351], ["O", "18f", 0.0102, 0.3104, 0.2533]], "relaxed_in": "r²SCAN+U (U = 1 eV on Cr)", "starting_structure": "a guess, made by putting other elements into a known structure and scaling its cell"}, "ground_state": {"method": "r²SCAN+U", "program": "dft", "energy_above_hull_meV_per_atom": 12, "band_gap_eV": 3.78, "magnetic_order": "antiferromagnetic"}, "notes_on_the_results": {"notes": ["With 2% less and more volume (steps of 0.02 in ln V), and the shape and atoms relaxed, in the same magnetic order, the pressure changes by +5.09 and −4.69 GPa, which is a bulk modulus of 245 GPa. Each 1% of volume changes a by 0.34% and c by 0.33%.", "The r²SCAN+U gap changes by +48 meV when squeezed and by −50 meV when stretched, so dE/d ln V is −2.45 eV and dE/dP is 10.0 meV per GPa.", "The least direct gap changes by +51 meV when squeezed and by −51 meV when stretched, so its dE/d ln V is −2.55 eV and its dE/dP is 10.4 meV per GPa.", "The integral of the spin density's size, which is 0.61 μB per atom, changes by −0.47% when squeezed and by +0.47% when stretched, so d ln m/d ln V is 0.24."]}, "run_times": {"this_property": ["r²SCAN+U relaxation in a fixed cell, 5 runs (20 atoms, 256 k-points, spin-polarised): from 13 s (2 steps) to 30 s (3 steps) on 16 vCPUs (AMD EPYC), summing to 1.7 min.", "r²SCAN+U single point with band energies, 3 runs (20 atoms, 256 k-points, bands at 37 k-points, spin-polarised): 11 to 19 s each on 16 vCPUs (AMD EPYC), summing to 43 s.", "Together these used 39 vCPU-minutes."]}}